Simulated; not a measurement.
{"formula": "Zn2FeSbO6", "space_group": "R3", "property": "piezoelectric response", "method": {"name": "r²SCAN+U (U = 2.5 eV on Fe), from the Berry phases and stresses of strained cells, the Born charges and the vibrations at Γ, at 0 K, with those charges from Berry phases, and with the electronic permittivity in HSE06, in its magnetic order and averaged over that order's domains", "program": "dft", "known_error": "In our tests of r²SCAN on three crystals like wurtzite, d₃₃ was 2 to 20% from the measured one, and a soft crystal's coefficients, or those whose electrons' and atoms' parts largely cancel, can be much further off; none of those tests was on a magnet."}, "notes": ["Perturbation theory here doesn't take r²SCAN with spin, so the electronic permittivity, on which k² and g rest in part, is HSE06's. In our tests HSE06's electronic permittivity was 5% below the measured one in MnO, and 7 to 25% below PBEsol+U's in four oxides.", "The coefficients are the independent ones of one structural domain, in Voigt's notation, with x along a and y in the plane of a and b. e is for a held strain, and d for a free crystal. Both change sign in the inverted crystal.", "The values leave out spin–orbit coupling.", "The remaining notes are on the crystal's structure and ground state.", "In our tests on oxides, the gap in r²SCAN with a U missed measured ones by 0.5 eV on average, and was about as often too wide as too narrow.", "r²SCAN+U can choose the wrong magnetic order, or give one to a crystal that really has none."], "values": {"largest_longitudinal_e_C_per_m2": 0.63, "largest_longitudinal_d_pC_per_N": 3.9, "largest_shear_d_pC_per_N": 5.3, "size_of_hydrostatic_d_pC_per_N": 0.3, "largest_longitudinal_g_mV_m_per_N": 16.9, "largest_thickness_coupling_k2_percent": 0.6, "largest_shear_thickness_coupling_k2_percent": 1.3, "largest_clamped_film_e31f_C_per_m2": 0.69, "largest_harvesting_figure_GPa": 2.1, "e_C_per_m2": {"e11": -0.01, "e14": -0.07, "e15": -0.21, "e22": 0.13, "e31": -0.41, "e33": 0.63}, "d_pC_per_N": {"d11": 0.0, "d14": -0.9, "d15": -2.7, "d22": 0.7, "d31": -1.8, "d33": 3.9}, "elastic_constants_GPa": {"C11": 342, "C12": 163, "C13": 129, "C33": 281, "C44": 74.9, "C14": 3.4, "C15": 3.1}}, "structure": {"cell": {"a": 5.177, "c": 13.759}, "sites": [["Zn", "3a", 0, 0, 0], ["Zn", "3a", 0, 0, 0.4954], ["Fe", "3a", 0, 0, 0.2184], ["Sb", "3a", 0, 0, 0.7135], ["O", "9b", 0.0396, 0.3468, 0.7857], ["O", "9b", 0.0425, 0.6872, 0.2874]], "relaxed_in": "r²SCAN+U (U = 2.5 eV on Fe)", "starting_structure": "a calculated one from the Alexandria database"}, "ground_state": {"method": "r²SCAN+U", "program": "dft", "energy_above_hull_meV_per_atom": 21, "magnetic_order": "antiferromagnetic"}, "notes_on_the_results": {"notes": ["The longitudinal e is largest in size along c, at +0.63 C/m². Of that, +0.04 comes from the electrons with the atoms held, and +0.59 from the atoms' shifts, to which the vibration at 138 cm⁻¹ (68% Zn and 18% O, by kinetic energy) gives +0.88.", "A plate's most nearly longitudinal thickness vibration has a coupling k² of up to 0.6%, with the plate's normal along c. Along it, the static permittivity with the cell held is 25.3, and the stiffness against stretching is 281 GPa. A shear thickness vibration's k² is up to 1.3%, with the normal along (x, y, z) = (0.51, 0.22, 0.83). Its motion is along (x, y, z) = (0.75, 0.27, −0.60), with an e of 0.47 C/m² in size and a stiffness at zero field of 90.2 GPa. The static permittivity along that normal is 22.1.", "In a film that its substrate holds in the plane, the transverse coefficient e₃₁,f, which is the charge on its faces for a stretch in the plane, is up to 0.69 C/m² in size, with the film's normal along (x, y, z) = (0.02, 0.00, 1.00). With that normal, e₃₁,f is −0.69 C/m² for any stretch in the plane. Of the −0.69, −0.07 comes from the electrons with the atoms held, and −0.62 from the atoms' shifts, to which the vibration at 138 cm⁻¹ (68% Zn and 18% O, by kinetic energy) gives −0.99. The harvesting figure e₃₁,f²/ε is up to 2.1 GPa, with the normal along (x, y, z) = (0.02, 0.00, 1.00), where the film's relative permittivity is 25.5.", "In size, the largest longitudinal d is 3.9 pC/N, along c. The largest voltage coefficient g of a plate with electrodes on its faces, which is d over the free crystal's permittivity, both along its normal, is 16.9 mV m/N, along c. The largest shear coefficient of any cut is 5.3 pC/N in size, with the field along (x, y, z) = (0.00, −0.55, 0.84), and the shear in a plane that contains the field. The hydrostatic coefficient, which is the polarisation that an equal pressure on all sides gives, is 0.3 pC/N in size. For a field along the polar axis, in whichever sense gives the larger result, the least of the three principal strain coefficients is −1.8 pC/N.", "For comparison, the crystal was relaxed again and calculated wholly in PBEsol, with a U of 3.5 eV on Fe. Its volume there is 0.1% larger. Its gap on the k-mesh is then 1.92 eV. That gives a largest longitudinal e of 0.62 C/m² and d of 4.2 pC/N. That relaxation, and any run in PBEsol with phonons or Berry phases, count in this record's times, but not in its values."]}, "run_times": {"this_property": ["r²SCAN+U finite-difference Γ-point phonons with their ground state (20 atoms, 72 k-points, spin-polarised): 30 min on 16 vCPUs (Intel Xeon).", "r²SCAN+U single point with Berry-phase polarisation, 74 runs (20 atoms, spin-polarised): from 21 s (100 k-points) to 70 s (144 k-points) on 16 vCPUs, summing to 45 min.", "HSE06 single point (20 atoms, 24 k-points, spin-polarised): 70 s on 16 vCPUs (Intel Xeon).", "HSE06 DFPT permittivity and Born charges with their ground state (20 atoms, 24 k-points, further k-points of its own for the field's response, spin-polarised): 5.8 min on 32 vCPUs (AMD EPYC).", "PBEsol+U single point (20 atoms, 48 k-points, spin-polarised): 32 s on 4 vCPUs (AMD EPYC).", "PBEsol+U single point (20 atoms, 192 k-points, spin-polarised): 28 s on 16 vCPUs (AMD EPYC).", "PBEsol+U relaxation (20 atoms, 48 k-points, spin-polarised, 6 steps): 16 s on 16 vCPUs (AMD EPYC).", "PBEsol+U single point with band energies, 2 runs (20 atoms, 192 k-points, spin-polarised): 24 s (bands at 14 k-points) and 37 s (bands at 133 k-points) on 16 vCPUs (AMD EPYC).", "PBEsol+U DFPT Γ-point phonons, permittivity and Born charges with their ground state (20 atoms, 72 k-points, further k-points of its own for the field's response, spin-polarised): 2.8 min on 16 vCPUs (Intel Xeon).", "PBEsol+U single point with Berry-phase polarisation, 13 runs (20 atoms, 100 k-points, spin-polarised): 9 to 24 s each on 16 vCPUs, summing to 3.5 min.", "Together these used 26 vCPU-hours."]}}